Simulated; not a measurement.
{"formula": "Cu2GeS3", "space_group": "Cc", "property": "point defect", "of": {"defect": "N on S's site", "site": ["S", "4a", 0.3796, 0.0824, 0.1328]}, "method": {"name": "r²SCAN supercell at one k-point, searched from several starting structures in PBEsol, corrected for its size, and set against HSE06's band edges", "program": "VASP 6.6.1, with our DFT code for the band edges and the permittivity, and pydefect 0.10.1 for the correction", "known_error": "Twenty-four acceptors' levels were 0.26 eV from measured ones on average, and mostly too deep; formation energies were 0.5 eV off for Schottky and Frenkel pairs, nearly all in halides, and a like calculation of neutral oxygen vacancies was 0.8 eV off."}, "notes": ["N₂ is taken as no richer than at 1000 K and 1 bar, and all else is at 0 K.", "Only the nearest neighbours are listed, so longer bonds may be left out.", "The remaining notes are on the crystal's structure and ground state.", "r²SCAN puts Cu's and Ag's filled d levels too high, so such a compound's gap is typically 0.6 to 1.1 eV too narrow, and can close."], "caution": "Some of these results are doubtful; see the notes after them.", "structure": {"cell": {"a": 6.423, "b": 11.211, "c": 6.443, "beta": 109.05}, "sites": [["Cu", "4a", 0, 0.0848, 0], ["Cu", "4a", 0.0043, 0.2521, 0.4993], ["Ge", "4a", 0.02, 0.4126, 0.0186], ["S", "4a", 0.3796, 0.0824, 0.1328], ["S", "4a", 0.3807, 0.2471, 0.6259], ["S", "4a", 0.384, 0.4155, 0.1243]], "relaxed_in": "r²SCAN", "starting_structure": "a calculated one from the Materials Project"}, "values": {"host_band_gap_eV": 1.19, "stable_charges": [0, -1], "transition_levels": [{"charges": "0/-1", "above_valence_band_eV": 0.06, "below_conduction_band_eV": 1.14, "kind": "shallow acceptor"}], "formation_energy_with_fermi_level_at_valence_band_top_eV": {"0": 2.42, "-1": 2.48}, "formation_energy_with_fermi_level_in_mid_gap_eV": 1.88, "growth_for_these_energies": {"favours_the_defect": "most", "chemical_potentials_from_elements_at_0_K_eV": {"N": -1.03, "S": -0.6}, "in_equilibrium_with": ["the phases into which the crystal would decompose, in its place", "elemental Ge", "N₂ gas at 1000 K and 1 bar", "solid Cu₅Ge₂S₇ (structure by analogy)"]}}, "ground_state": {"method": "r²SCAN", "program": "our DFT code", "energy_above_hull_meV_per_atom": 9, "magnetic_order": "none"}, "notes_on_the_results": {"notes": ["Charges from +1 to −1 were calculated, in a supercell of 48 atoms whose images lie 9.8 Å apart. There, at one mean-value k-point, away from Γ, VASP relaxed eight defect structures with PBEsol, and then, with r²SCAN, the best at each charge that the defect held. A relaxation stops, often at its first step in the second functional, once it is predicted to gain under 4 meV more in the first or 8 meV in the second, and that gain is counted. One that runs out of steps may have up to 50 meV left. The size correction (after Kumagai and Oba) uses a static permittivity of 10.9 to 13.5 by axis, from our DFT code's perturbation theory with r²SCAN. That functional gives this crystal a direct gap of only 0.43 eV, so the permittivity is a rough one, from a coarse k-mesh that avoids the points of high symmetry. Of three sites it is on the one that is lowest at a charge of −1, by 0.53 and 0.57 eV in PBEsol. Its other charges were started only there, and on another site its levels may differ.", "Aligned by the mean electrostatic potential, HSE06's valence-band top lies 0.62 eV below r²SCAN's, and its conduction-band bottom 0.12 eV above r²SCAN's, whose gap is 0.46 eV with the supercell's settings. Unless it is said below, a deep level stays put while those edges move, so its depth changes by that edge's shift.", "The level (0/−1) is shallow: no deeper state of its hole was found by a search that began in PBEsol, and a hydrogen-like model with a calculated band mass of 0.59 free-electron masses binds it by roughly 0.055 eV.", "At a charge of −1, it has 2 Ge at 1.91 Å and 2 Cu at 2.04 Å, where S had 2 Cu at 2.30 Å and 2 Ge at 2.33 to 2.35 Å.", "These energies put the crystal 9 meV per atom above its competing phases of other formulas, which is within the functional's error, so it is taken as level with them, which narrows the chemical potentials' range or fixes them."]}, "run_times": {"this_property": ["Our DFT code, r²SCAN single point (12 atoms, 36 k-points): 11 s on 4 vCPUs (AMD EPYC).", "Our DFT code, HSE06 single point with band energies (12 atoms, 80 k-points, bands at 3 k-points): 2.4 min on 16 vCPUs (AMD EPYC).", "Our DFT code, r²SCAN single point with band energies (12 atoms, 100 k-points, bands at 4 k-points): 19 s on 4 vCPUs (AMD EPYC).", "Our DFT code, r²SCAN DFPT permittivity and Born charges with their ground state (12 atoms, 36 k-points): 2.9 min on 16 vCPUs (AMD EPYC).", "Our DFT code, r²SCAN DFPT Γ-point phonons with their ground state (12 atoms, 36 k-points): 16 min on 16 vCPUs (AMD EPYC).", "pydefect, finite-size charge corrections, 7 runs: 2 to 3 s each on 4 vCPUs (AMD EPYC), summing to 19 s.", "Its runs, timed or not, include those on the perfect crystal, and any on an element, but not those behind its hull of competing phases."]}}